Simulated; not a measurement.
{"formula": "Pd5AlTe", "space_group": "P4/mmm", "property": "optical response and colour of a metal", "method": {"name": "r²SCAN", "program": "dft", "known_error": "In our tests on 21 metals, its reflectance near 633 nm missed the measured one by 4 percentage points in the median, but by 19 to 28 in copper, TiN and AuAl₂, and in an earlier test by 38 in VN."}, "notes": ["The spectrum is that of independent particles, without local fields or spin–orbit coupling. The free electrons' damping isn't calculated, but taken as 0.1 eV. The transitions between bands are smeared by 0.1 eV, and their lifetimes, which would smooth peaks and dips, are left out.", "A reflectance is a flat surface's at normal incidence, and the colour is that of its mirror reflection in daylight. They and ε are means over polarisations. The film is free-standing and has that mean ε, and the sunlight is AM1.5G. The sphere is far smaller than the wavelength, and a value for a range is a mean over photon energy.", "The lowest plasmon is taken as the first energy at which ε₁ rises through zero with an ε₂ under 2, or under 5 if that zero is sharp."], "structure": {"cell": {"a": 4.011, "c": 7.267}, "sites": [["Pd", "1a", 0, 0, 0], ["Pd", "4i", 0, 0.5, 0.2509], ["Al", "1c", 0.5, 0.5, 0], ["Te", "1b", 0, 0, 0.5]], "relaxed_in": "r²SCAN", "starting_structure": "a calculated one, made by putting other elements into a structure from the Materials Project or the Crystallography Open Database and relaxing it with the learned potential PET-OMat"}, "values": {"unscreened_plasma_energy_of_free_electrons_eV": 3.37, "polarisation_of_plasmon_and_onset": "none, as they are those of the mean ε", "lowest_plasmon_eV": null, "interband_onset_eV": null, "reflectance_percent": {"450 nm": 58, "550 nm": 64, "633 nm": 67, "650 nm": 68}, "permittivity_at_633_nm": {"ε1": -13, "ε2": 24}, "interband_ε2": {"0.5 eV": 61, "0.75 eV": 41, "1 eV": 44, "1.25 eV": 42, "1.5 eV": 48, "2 eV": 23, "3 eV": 10, "5 eV": 5.8}, "plasmonic_quality_−ε1/ε2_at_633_nm": 0.54, "colour_CIELAB": {"L*": 84, "a*": 1, "b*": 6, "C*": 6}, "sunlight_absorbed_by_an_opaque_piece_percent": 36, "daylight_through_a_10_nm_film_percent": 23, "width_of_hyperbolic_range_eV": 0.0, "absorption_of_a_small_sphere_in_water_um2_per_um3": {"400 to 700 nm": 17, "700 to 1350 nm": 3.2}, "mean_interband_ε2_from_800_to_2500_nm": 46}, "ground_state": {"method": "r²SCAN", "program": "dft", "energy_above_hull_meV_per_atom": 13, "magnetic_order": "none"}, "notes_on_the_results": {"notes": ["The free electrons' plasma energy is 3.37 eV (3.4 across c and 3.3 along c). The mean ε₁ first rises through zero at 0.41 eV, but with an ε₂ of 62 that is too damped to count as a plasmon. The mean ε has no plasmon up to 24 eV.", "Up to 8 eV, the mean ε₂ of the transitions between bands has local peaks of 67 at 0.6 eV and 48 at 1.4 eV. It is already over 1 at 0.3 eV, the lowest energy that is looked at, so no onset is given.", "At 633 nm, by axis, ε is −8.9 + 20i across c and −21 + 32i along c. Depending on the polarisation, it reflects 64% across c and 74% along c, a contrast of 10 points.", "The absorption of a small sphere of it in water has no strong, clear peak between 0.5 and 5 eV, but rises to 69 μm² per μm³ by 5 eV. The sphere's plasmon needs ε₁ near −3.5 and a small ε₂.", "From 6.66 eV to 8 eV, the highest that is looked at, ε₁ is negative for one polarisation and positive for another, and that is the widest of several such stretches. But to count as hyperbolic it has to be larger in size than ε₂ in both, and no such range is 0.05 eV wide. Within that stretch it comes nearest at 7.10 eV, where ε is 0.64 + 4.2i across c and −0.68 + 4.4i along c."]}, "run_times": {"this_property": ["r²SCAN single point with independent-particle optics (7 atoms, 486 k-points, 61 empty bands, k·p interpolation between the k-points): 15 min on 4 vCPUs (AMD EPYC)."]}}